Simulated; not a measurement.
{"formula": "Ba4HgIn", "space_group": "P4/mmm", "property": "orbital make-up of the electronic states", "method": {"name": "r²SCAN, with Löwdin's projections of the states", "program": "our DFT code", "known_error": "In our tests on 61 crystals, our DFT code and VASP agreed within 0.05 eV on a centre and 1 point on a share nine times in ten, but another choice of orbitals often changes a share by 10 to 60% of itself, and typically moves a centre by 0.1 eV, or by 0.3 for an early metal's d and 0.7 for a metal's p."}, "notes": ["Our DFT code projects the states on free atoms' orbitals, made orthogonal by Löwdin's method, and our own script averages over energy, so counts and shares are approximate.", "The values leave out spin–orbit coupling."], "caution": "The crystal's structure or ground state is in some doubt; see the notes after the results.", "structure": {"cell": {"a": 4.252, "c": 15.653}, "sites": [["Ba", "2g", 0, 0, 0.3705], ["Ba", "2h", 0.5, 0.5, 0.1242], ["Hg", "1a", 0, 0, 0], ["In", "1d", 0.5, 0.5, 0.5]], "relaxed_in": "r²SCAN", "starting_structure": "a calculated one from the Open Quantum Materials Database"}, "values": {"filled_shells": null, "shares_at_the_fermi_level_percent": null}, "ground_state": {"method": "r²SCAN", "program": "our DFT code", "energy_above_hull_meV_per_atom": 13, "magnetic_order": "ferromagnetic", "kind_of_order_is_decided_in_this_method": false}, "notes_on_the_results": {"notes": ["A run for this analysis departs from the ground state's: a moment differs by 0.25 μB. So one of the two isn't converged, or they are in different states. For that reason its figures, which follow, don't count as the crystal's values. Filled states per atom, of the shells that this analysis covers, with their centre, and in brackets their mean energies around the 10% and the 90% mark: Ba 5p, 6.0 electrons at −14.50 eV (−14.80 to −14.23); Hg 5d, 10.0 electrons at −7.45 eV (−7.52 to −7.34); In 5s, 1.7 electrons at −5.01 eV (−5.62 to −3.27); In 5p, 3.0 electrons at −0.96 eV (−4.14 to −0.23). Energies are from the Fermi level, and states are counted down to −17 eV. A shell may have gaps between its marks, and a little weight in a distant band can pull either one far out.", "A run for this analysis departs from the ground state's: a moment differs by 0.25 μB. So one of the two isn't converged, or they are in different states. For that reason its figures, which follow, don't count as the crystal's values. States at the Fermi level, per eV and per atom of each element: Ba 5d 0.585, Hg 5d 0.015, In 5s 0.041 and In 5p 0.592. So the states there are 63% Ba 5d, 1% In 5s, 16% In 5p and 20% in other orbitals. The d shell of Ba is wide enough to take in part of its neighbours' states, so its share can be too high. All the states, of both spins, per eV and atom: 0.622 at the Fermi level. Below it they average 0.881 over 0.3 eV and 0.898 over 1.5 eV, and above it 0.654 and 1.215. Within 1.5 eV of the Fermi level, and averaged over about 0.1 eV, that density is highest (1.93) at +1.35 eV. It is lowest (0.50) at the lower end of that range.", "The remaining notes are on the crystal's structure and ground state.", "The magnetic order is undecided, since the lowest states are too close to rank with confidence. DFT often gives a metal weak moments that the real one lacks, so this one's may not be real."]}, "run_times": {"this_property": ["Our DFT code, r²SCAN single point with density of states, 8 runs (6 atoms, 1,280-point k-mesh for the density of states, spin-polarised): from 39 s (192 k-points) to 4.1 min (676 k-points) on 16 vCPUs (Intel Xeon), summing to 14 min.", "Of these, the runs added for the analysis of the shells (methods run: r²SCAN) used 2.0 vCPU-hours.", "Of these, the runs added for the analysis of the Fermi level (methods run: r²SCAN) used 1.7 vCPU-hours.", "A calculation may also rest on runs that weren't added for it."]}}